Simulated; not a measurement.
{"formula": "MnCO3", "space_group": "R-3c", "property": "Bader charges", "method": {"name": "r²SCAN+U (U = 1.7 eV on Mn), with Bader's analysis of the density", "program": "our DFT code", "known_error": "In our tests on over 100 crystals, our DFT code's and VASP's mean charges of an element differed by 0.01 e in the median, and by about 0.3 e at most, in perchlorates, where our DFT code's match a calculation with all the electrons."}, "notes": ["A Bader charge is not an oxidation state: in a salt it's usually smaller, and in an alloy it also counts how the atoms share the space.", "Our own script averages the atoms' charges, and gives any maximum of the density on a bond between two like atoms of a non-metal or metalloid to those atoms.", "The remaining notes are on the crystal's structure and ground state.", "In our tests on oxides of divalent Mn or Ni, the gap in r²SCAN with a U was mostly too narrow, by up to 1.8 eV.", "r²SCAN+U can choose the wrong magnetic order, or give one to a crystal that really has none."], "structure": {"cell": {"a": 4.788, "c": 15.629}, "sites": [["Mn", "6b", 0, 0, 0], ["C", "6a", 0, 0, 0.25], ["O", "18e", 0.2686, 0, 0.25]], "relaxed_in": "r²SCAN+U (U = 1.7 eV on Mn)", "starting_structure": "a measured one from the Crystallography Open Database"}, "values": {"mean_charges_e": {"Mn": 1.62, "C": 2.37, "O": -1.33}, "mean_basin_volumes_Å3": {"Mn": 10.0, "C": 3.0, "O": 12.9}}, "ground_state": {"method": "r²SCAN+U", "program": "our DFT code", "energy_above_hull_meV_per_atom": 0, "magnetic_order": "antiferromagnetic"}, "run_times": {"this_property": ["Our DFT code, r²SCAN+U single point with Bader charges (10 atoms, 432 k-points, spin-polarised): 19 s on 16 vCPUs (Intel Xeon)."]}}